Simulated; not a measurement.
{"formula": "BaAc2Tl3", "space_group": "P4/mmm", "property": "Bader charges", "method": {"name": "r²SCAN, with Bader's analysis of the density", "program": "our DFT code", "known_error": "In our tests on over 100 crystals, our DFT code's and VASP's mean charges of an element differed by 0.01 e in the median, and by about 0.3 e at most, in perchlorates, where our DFT code's match a calculation with all the electrons."}, "notes": ["A Bader charge is not an oxidation state: in a salt it's usually smaller, and in an alloy it also counts how the atoms share the space.", "Our own script averages the atoms' charges, and gives any maximum of the density on a bond between two like atoms of a non-metal or metalloid to those atoms.", "Electrons between the atoms, as in an electride, count as an atom's unless the density has a maximum there.", "The values leave out spin–orbit coupling."], "values": {"mean_charges_e": {"Ba": 1.16, "Ac": 1.4, "Tl": -1.32}, "mean_basin_volumes_Å3": {"Ba": 31.3, "Ac": 30.7, "Tl": 42.0}}, "structure": {"cell": {"a": 4.175, "c": 12.541}, "sites": [["Ba", "1a", 0, 0, 0], ["Ac", "2g", 0, 0, 0.3362], ["Tl", "1d", 0.5, 0.5, 0.5], ["Tl", "2h", 0.5, 0.5, 0.1825]], "relaxed_in": "r²SCAN", "starting_structure": "a calculated one from the Open Quantum Materials Database"}, "ground_state": {"method": "r²SCAN", "program": "our DFT code", "energy_above_hull_meV_per_atom": 23, "magnetic_order": "none"}, "run_times": {"this_property": ["Our DFT code, r²SCAN single point with Bader charges (6 atoms, 392 k-points): 12 s on 4 vCPUs (AMD EPYC)."]}}